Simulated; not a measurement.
{"fragment": "CH3CH2CH2", "formula": "C3H7", "face": "tetragonal MoSi₂(110)", "about": "Part of a network of reactions for the thermal atomic layer deposition of MoSi2 on itself. The slab was cut from the crystal at rev-vdW-DF2's lattice (a = 3.215, c = 7.867 Å), and is 6.8 Å thick, with its lowest 50% of atoms held and Mo and Si outermost. In rev-vdW-DF2 its surface energy is 8% above that of the lowest face that was tried, (112), at chemical potentials midway between those of the film's equilibria with its two neighbouring solids. In rev-vdW-DF2's tests of this slab with Cl, CO and an adatom, a finer k-mesh than the energies' moved an energy of adsorption by up to 0.005 eV (0.2%), a wider cell (where the site was the same) by 0.007 eV (0.3%), and more held layers by 0.04 eV (2.1%), where the percentages are of those energies' mean size. The film is taken to be this form of the crystal, though it may grow in another, or be amorphous.", "method": "Plane-wave PAW DFT. rev-vdW-DF2 made the structures and vibrations, from starts that learned potentials proposed, and r²SCAN+rVV10, optB88-vdW and RPBE are single points on those structures. optB88-vdW is close kin to rev-vdW-DF2, so their agreement shows little, and RPBE has no dispersion, so it binds large fragments too weakly. A star marks what is adsorbed. Each fragment is alone in its cell on a clean face, where a film that grows is crowded and rough. Energies are electronic, with no zero-point energy unless they say so. The slab is Mo28Si56, with its lowest 42 atoms held, in a cell of 1.25 nm² by 25 Å, with a dipole correction. Its k-mesh is 2×2 shifted for structures and 3×3 for energies, which are extrapolated from a Gaussian smearing of 0.2 eV. Each energy had a search for lower electronic states. rev-vdW-DF2's also tested for a magnet, and the other methods have spin only where it found one. Free molecules and solids were relaxed in rev-vdW-DF2 too, in cells and meshes of their own, and each method has one cutoff for them and the slab. Atoms count as bonded within 1.22 times the sum of their covalent radii plus 0.1 Å, and hollows of different stacking aren't told apart. Wavenumbers are with the slab held still, so by the reduced mass the stretch of a bond to one of its atoms is too low, by up to about half where that atom is much the lighter.", "search": "The learned potential PET-MAD relaxed 112 starts, which were made by docking it at random sites. It then tried 64 changes to the lowest. Another learned potential relaxed 144 more starts. DFT relaxed 5 of the proposed structures.", "known_errors": ["Against 9 binding energies of H, O and small molecules on Ru, Rh and Ir, derived from measurements, the mean absolute error was 0.33 eV (29% of the mean size) in rev-vdW-DF2, 0.49 (43%) in r²SCAN+rVV10, 0.33 (29%) in optB88-vdW and 0.29 (25%) in RPBE. In rev-vdW-DF2, all of them were too strong. RPBE's error is mostly that of NH₃ and two alkanes, which it binds too weakly or not at all. In rev-vdW-DF2, 7 differences between them of over 0.2 eV (0.61 on average) were 25% off, and 100% had the right sign. So rev-vdW-DF2 missed our pass mark (0.2 eV and 25%, with differences under 50% off and 85% right in sign). Trends between faces are barely tested. No measured case had a halogen, a precursor or a large ligand, or was on Mo or a compound.", "A random 75 early fragments were searched again, about three times as hard and from another seed. In rev-vdW-DF2 that found a state over 0.1 eV lower (3% of a mean formation energy) in 6 of them, by at most 0.8 eV. The larger ones among them had had about 50 to 65 starts on PET-MAD, where later ones have 112."], "formation_energy_eV": {"reaction": "3 CH4(g) → CH3CH2CH2* + 2.5 H2(g)", "rev-vdW-DF2": 1.41, "r²SCAN+rVV10": 1.62, "optB88-vdW": 1.34, "RPBE": 2.49, "range": "1.15 eV, 67% of their mean size (0.28 eV without RPBE)", "signs": "agree"}, "in_rev-vdW-DF2": {"bonded": "C to 1 Si; H to 1 Mo", "bonds_to_the_slab_Å": {"C1–Si(s)": [1.95], "H8–Mo(s)": [2.06]}, "own_bonds_Å": {"C1–C4": 1.53, "C4–C7": 1.52}, "bader_charge_e": -0.61, "bader_charges_e": {"C1": -0.59, "C4": 0.06, "C7": 0.01}, "work_function_eV": {"clean": 4.45, "with_it": 4.07}, "d_band_centre_of_the_bonded_atoms_when_clean_eV": -0.11, "largest_move_of_a_slab_atom_Å": 0.51, "poses_and_their_eV_above_it_on_the_structures_mesh": [["C to 1 Si; H to 1 Mo", 0.0], ["C to 1 Si; H to 1 Mo", 0.02], ["C to 1 Mo and 1 Si; H to 1 Mo (×2)", 0.06], ["C to 1 Si; H to 1 Mo", 0.11], ["C to 1 Mo", 0.26]], "structure_Å": "C1 0.00 0.00 2.45; H2 -0.04 -1.05 2.78; H3 1.02 0.37 2.67; C4 -1.02 0.84 3.21; H5 -2.04 0.44 3.04; H6 -0.83 0.74 4.30; C7 -0.99 2.32 2.86; H8 -1.57 2.52 1.91; H9 0.03 2.72 2.78; H10 -1.54 2.94 3.58; Si(s) -0.19 -0.01 0.51; Mo(s) -1.03 2.50 -0.08"}, "run_times": ["a search for a fragment's poses with the learned potential PET-MAD (94 atoms): 351 s on 16 vCPUs (Intel Xeon).", "relaxations with a learned potential, and not DFT (94 atoms): 22 s on one shared H100.", "rev-vdW-DF2 relaxation of a slab, 6 runs (84 to 94 atoms): 23 to 180 s each on 16 vCPUs (AMD EPYC, Intel Xeon).", "rev-vdW-DF2 single point on a slab, with a search for lower electronic states, 4 runs (84 to 94 atoms): 23 to 313 s each on 16 vCPUs (AMD EPYC).", "r²SCAN+rVV10 single point on a slab, with a search for lower electronic states, 2 runs (84 to 94 atoms): 89 to 170 s each on 16 vCPUs (AMD EPYC).", "optB88-vdW single point on a slab, with a search for lower electronic states, 2 runs (84 to 94 atoms): 34 to 147 s each on 16 vCPUs (AMD EPYC, Intel Xeon).", "RPBE single point on a slab, with a search for lower electronic states, 2 runs (84 to 94 atoms): 37 to 41 s each on 16 vCPUs (AMD EPYC).", "rev-vdW-DF2 force constants of an adsorbate by finite differences in the DFT code, 2 runs (94 atoms): 551 to 1,225 s each on 16 vCPUs (AMD EPYC, Intel Xeon)."]}